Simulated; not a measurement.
{"title": "Diffusion of Ru through hexagonal NbN, by N vacancies", "series": ["Guests in hexagonal NbN, on the N site", "Ru in conducting nitrides, on a non-metal's site"], "method": "Plane-wave PAW DFT in our DFT code, in a neutral periodic cell of the ideal crystal, of fixed size, at 0 K, with no zero-point energy or spin–orbit coupling. The learned potential PET-OMat-S 1.0 proposed starting structures, and gives none of the values. r²SCAN relaxed them with quicker settings: a 2×2×2 k-mesh, a smearing of 0.2 eV, coarser grids, larger cores for a host's late metals, and plane waves that fade out around 390 eV. r²SCAN's energies are single points at those structures, on a 6×6×6 mesh (interpolated from a coarser one) with that cutoff at 510 eV and a search for lower electronic and magnetic states, and are extrapolated from a smearing of 0.1 eV to none. PBEsol, RPBE and optB86b-vdW gave single points on the coarse mesh, with spin only where r²SCAN has moments and with those structures stretched to each one's own lattice, and take r²SCAN's correction for the mesh. ", "search": "The potential found 9 forms and tried 71 paths between them. r²SCAN then made 14 relaxations, screened the saddles that could matter by single points, and made 15 climbing-image elastic bands, from bent starts. No saddle's vibrations were calculated. The search allows one vacancy, within 5.2 Å of the guest, and at most one host atom on a wrong site, so it leaves out clusters of vacancies. This is diffusion through the perfect lattice, while in a real film grain boundaries are often much faster.", "definitions": "The migration barrier is the highest saddle of the lowest path found on which the guest can travel without end, over the defect's lowest form. The pair has to travel as a whole, so the vacancy must also get round the guest, or leave it and come back. A binding energy is positive where the two attract. The activation energies are the highest saddle over the lone guest on its site, with and without the cost of making the vacancy, and hold at low temperature while few guests are paired. But where a vacancy costs less than the binding energy, most guests on these sites are paired in equilibrium, so the one with equilibrium vacancies counts from the pair, and equals the migration barrier. Clusters aren't allowed for. A guest that prefers another sort of site has to pay that difference too. A removed host atom goes to a reservoir at either of two limits. Each is where the host meets that pure element (body-centred cubic Nb; N₂ gas) or, if that comes first, where the other element's vacancies cost nothing. Each method has its own limits, which are named as in r²SCAN. These are outer bounds, which ignore antisites, the host's other compounds and any that the guest would form. A relaxation volume is by how much the defect would swell the crystal at a fixed shape (which the bulk modulus also assumes), and directions are on the conventional cell's three axes.", "known_errors": "Against measurements, the main method's activation energies with equilibrium vacancies, taken at a pure element's chemical potential or midway between the two and not at these records' narrower limits, were 51% off on average (2.25 eV, and at worst 101% too high, for Mo in MoSi₂) for 10 cases in TiC, ZrC, NbC, NiAl, MoSi₂, TiSi₂, CoSi₂ and TiN, and 9 were too high. That misses our mark for the values. The other functionals erred alike. The cell's size and the search's limits explain a part. The rest, which wasn't tested, is probably that real samples are off stoichiometry, and diffuse by clusters of defects or along boundaries. So diffusion in a real film may be many decades faster. The barrier wasn't checked apart from the other terms. In tests, a final mesh 1.6 times as dense moved 9 barriers by 0.01 eV on average (0.4% of their size, and 0.03 eV at most), and 21 vacancies' formation energies by 0.03 eV on average (1.4% of their size, and 0.13 eV at most). Cells of twice the size moved 14 barriers by 0.09 eV on average (3.0% of their size, and 0.39 eV at most), and 12 vacancies' formation energies by 0.07 eV on average (2.3% of their size, and 0.29 eV at most). VASP in our DFT code's place moved 7 barriers by 0.01 eV on average (0.3% of their size, and 0.02 eV at most), and 4 vacancies' formation energies by 0.01 eV on average (0.3% of their size, and 0.02 eV at most). The search can miss a lower path or form. Of 53 routes that a test searched again, twice as hard and with other potentials, 4 ended with a saddle or a resting form over 0.1 eV lower, and 2 with one that much higher, by up to 23% of the barrier. Binding energies are less sure in proportion. The denser mesh moved 7 of them by 0.03 eV on average (9% of their size, and 0.06 eV at most), and the larger cells moved 10 by 0.04 eV (10%, and 0.14 eV at most).", "doubts": ["Some of these results are doubtful; see the notes after them."], "host": {"name": "hexagonal NbN", "structure": "WC type", "space_group": "P-6m2 (187)", "r²SCAN lattice constants, Å": [2.953, 2.953, 2.876], "r²SCAN bulk modulus, GPa": 332, "supercell": "128 sites, at least 11.5 Å from their images", "formation energy, eV per atom": {"r²SCAN": -1.33, "PBEsol": -1.33, "RPBE": -0.95, "optB86b-vdW": -1.34}, "r²SCAN mean Bader charges, e": {"Nb": 1.59, "N": -1.59}, "r²SCAN chemical potentials, in eV from the pure elements'": {"Nb-rich": {"Nb": 0.0, "N": -2.66}, "N-rich": {"Nb": -2.66, "N": 0.0}}}, "values": {"migration barrier, eV": {"r²SCAN": 3.56, "PBEsol": 3.24, "RPBE": 3.11, "optB86b-vdW": 3.26}, "vacancy's formation energy, eV": {"against pure N": {"r²SCAN": 4.62, "PBEsol": 4.64, "RPBE": 3.73, "optB86b-vdW": 4.63}, "Nb-rich": {"r²SCAN": 1.96, "PBEsol": 1.97, "RPBE": 1.82, "optB86b-vdW": 1.96}, "N-rich": {"r²SCAN": 4.62, "PBEsol": 4.64, "RPBE": 3.73, "optB86b-vdW": 4.63}}, "activation energy with equilibrium vacancies, eV": {"Nb-rich": {"r²SCAN": 3.57, "PBEsol": 3.32, "RPBE": 3.16, "optB86b-vdW": 3.38}, "N-rich": {"r²SCAN": 6.23, "PBEsol": 5.98, "RPBE": 5.07, "optB86b-vdW": 6.05}}, "binding energy of the lowest pair, eV": {"r²SCAN": 1.95, "PBEsol": 1.89, "RPBE": 1.77, "optB86b-vdW": 1.85}, "activation energy at a fixed concentration of vacancies, eV": {"r²SCAN": 1.61, "PBEsol": 1.35, "RPBE": 1.34, "optB86b-vdW": 1.41}, "r²SCAN binding energy of a pair 5.11 Å apart, partly with the quicker settings, eV": 0.25, "the path's highest hop that moves the guest": {"in which": "the guest moves 1.01 Å", "its top over the lowest pair, eV": {"r²SCAN": 2.2, "PBEsol": 2.09, "RPBE": 2.0, "optB86b-vdW": 2.06}}, "directions": "That barrier is for travel within the (0 0 1) plane or any equivalent. No way in all three dimensions was established. A vacancy that goes further than 5.2 Å from the guest wasn't tried, and might open more directions at that barrier.", "agreement": "r²SCAN, PBEsol, RPBE and optB86b-vdW put the migration barrier from 3.11 to 3.56 eV, a spread of 13% of r²SCAN's value."}, "rates": {"about": "Each is log₁₀ of a rate in s⁻¹, as ν exp(−E/kT) with that functional's energy. ν is 12 THz, the frequency in a sine-shaped well of the limiting hop's r²SCAN height, length and mass. That leaves out the entropy and the number of equivalent hops, which can add two or more decades, and an error of 0.1 eV is 0.75 decades at 400 °C.", "one pair's passages over the highest saddle": {"100 °C": {"r²SCAN": -35.0, "PBEsol": -30.6, "RPBE": -28.9, "optB86b-vdW": -31.0}, "400 °C": {"r²SCAN": -13.6, "PBEsol": -11.2, "RPBE": -10.2, "optB86b-vdW": -11.3}, "800 °C": {"r²SCAN": -3.6, "PBEsol": -2.1, "RPBE": -1.5, "optB86b-vdW": -2.2}}}, "the lowest form, in r²SCAN": {"form": "The guest lies off the sites, 0.98 Å from the nearest. Empty sites: N (1.0 Å from the guest), N (2.1 Å from the guest).", "guest's nearest atoms' distances, Å": {"N": [2.24], "Nb": [2.26, 2.26, 2.34, 2.34, 2.87, 2.87]}, "guest's Bader charge, e": -1.27, "guest's Bader volume, Å³": 17.5, "guest's moment, μB": 0.0, "relaxation volume, Å³": 14.5, "atoms around the guest (x y z from it, Å)": "N 0.61 -2.16 0.00; Nb 0.64 1.48 1.58; Nb 0.64 1.48 -1.58; Nb -0.96 -1.45 1.57; Nb -0.96 -1.45 -1.57; Nb 2.11 -1.30 1.44; Nb 2.11 -1.30 -1.44; Nb -2.31 1.26 1.45; Nb -2.31 1.26 -1.45; N -0.90 0.44 -2.95; N -0.90 0.44 2.95; N 0.61 3.06 0.00; N -2.38 -2.19 0.00"}, "the highest saddle, in r²SCAN": {"on a hop in which": "an atom of N moves 2.89 Å", "that atom's nearest atoms' distances, Å": {"Nb": [2.03, 2.03, 2.19, 2.19, 2.55, 2.55], "N": [2.3]}, "guest's nearest atoms' distances, Å": {"Nb": [2.28, 2.28, 2.32, 2.32, 2.87, 2.87, 2.96, 2.96], "N": [2.3]}, "guest's Bader charge, e": -1.23, "guest's Bader volume, Å³": 17.0, "guest's moment, μB": 0.04, "relaxation volume, Å³": 17.0, "atoms around the guest (x y z from it, Å)": "Nb 0.80 1.53 -1.49; Nb 0.80 1.53 1.49; N 0.64 -2.21 0.00; Nb -0.93 -1.44 -1.56; Nb -0.93 -1.44 1.56; Nb 2.12 -1.31 1.42; Nb 2.13 -1.31 -1.42; Nb -2.25 1.26 1.45; Nb -2.25 1.26 -1.45; N 2.38 1.82 0.00; N -0.85 0.44 2.93; N -0.85 0.44 -2.93; N -2.34 -2.19 0.00; N 0.54 3.21 0.00"}, "path": {"about": "Energies here are r²SCAN's with the quicker settings, over form A, which is the lowest with the final ones. These hops can be repeated without end, and each round advances the guest by 2.56 Å along [2 1 0] on average.", "forms": {"A": {"energy, eV": 0.0, "form": "The guest lies off the sites, 0.98 Å from the nearest. Empty sites: N (1.0 Å from the guest), N (2.1 Å from the guest)."}, "B": {"energy, eV": 1.31, "form": "The guest lies off the sites, 1.0 Å from the nearest. Empty sites: N (1.0 Å from the guest), N (4.1 Å from the guest)."}, "C": {"energy, eV": 1.25, "form": "The guest lies off the sites, 0.99 Å from the nearest. Empty sites: N (1.0 Å from the guest), N (4.7 Å from the guest)."}, "D": {"energy, eV": 1.7, "form": "The guest is on a site of N, 0.37 Å from its centre. Empty site: N (5.0 Å from the guest)."}}, "hops": [{"from": "A", "to": "B", "in which": "an atom of N moves 2.86 Å", "top, eV": 3.51}, {"from": "B", "to": "A", "in which": "an atom of N moves 2.86 Å", "top, eV": 3.51}, {"from": "A", "to": "C", "in which": "an atom of N moves 2.89 Å", "top, eV": 3.55}, {"from": "C", "to": "D", "in which": "the guest moves 1.01 Å", "top, eV": 2.13}, {"from": "D", "to": "C", "in which": "the guest moves 1.01 Å", "top, eV": 2.13}, {"from": "C", "to": "A", "in which": "an atom of N moves 2.89 Å", "top, eV": 3.55}, {"from": "A", "to": "A", "in which": "the guest moves 1.19 Å", "top, eV": 0.54}]}, "notes_on_the_results": {"doubts": ["In r²SCAN the guest and a vacancy on the N sites still attract by 0.25 eV when 5.11 Å apart. If that comes from the cell's size, that site's solution, binding and activation energies are off by up to as much.", "The search stopped with hops still untried that might give a lower path."]}, "run_times": ["r²SCAN relaxation of the perfect supercell, in our DFT code (128 atoms): 78 s on 16 vCPUs (AMD EPYC).", "r²SCAN single points at the full cutoff, on the fine mesh with a search for lower electronic states, and on the coarse mesh, in our DFT code, 7 runs (127 to 128 atoms): 485 to 1,041 s each on 16 vCPUs (AMD EPYC).", "single points in PBEsol, RPBE, optB86b-vdW, in our DFT code, 4 runs (127 to 128 atoms): 111 to 1,503 s each on 8 vCPUs (AMD EPYC).", "relaxations of a reference crystal or molecule in each functional, in our DFT code, 8 runs (1 to 2 atoms): 7 to 19 s each on 8 vCPUs (AMD EPYC).", "a search for forms and paths with the learned potential PET-OMat-S 1.0, which only proposes structures (127 atoms): 978 s on 8 vCPUs (AMD EPYC).", "a stretch of the search for the lowest path, which is many r²SCAN relaxations and elastic bands, in our DFT code, 8 runs (127 atoms): 2,620 to 6,107 s each on 16 vCPUs (AMD EPYC).", "single points in HSE06, in our DFT code (127 atoms): 125 s on one H100.", "a search for single sites' forms with the learned potential PET-OMat-S 1.0, which only proposes structures, 2 runs (127 to 128 atoms): 93 to 200 s each on 4 vCPUs (AMD EPYC, Intel Xeon).", "r²SCAN relaxations of one site, in our DFT code, 2 runs (127 to 128 atoms): 66 to 286 s each on 8 vCPUs (AMD EPYC)."]}